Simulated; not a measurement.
{"capacitor": "A film of wurtzite ZnO (0001), 8 cation planes thick, at the polar bulk's lattice, between RuAl(110) electrodes", "model": "It's a periodic stack at 0 K, which starts as one domain with abrupt, coherent interfaces, though the search may move their outermost anions. One slab of the electrode joins the film's top to the next image's bottom, which shorts the capacitor. The cell's area is 45.1 Å², each plane has 5 of the film's cations, and the electrodes are strained onto it. Unless a change is named, the film starts stoichiometric, in whole bilayers. Polarisation is counted from the flat, layered form's, so it points to the metal-polar face.", "method": "Plane-wave PAW DFT in VASP 6.6.1 at 520 eV, with 4 irreducible k-points, Gaussian smearing of 0.15 eV and no spin. For each face the learned potential PET-MAD proposed structures, from a basin-hopping search of the registry and the outermost atoms' places, at one orientation of the electrode. Where it found several low ones, they were ranked by three DFT steps each, in a film of 6 cation planes whose middle was held as in the bulk. The whole stack's atoms and its third cell vector were then relaxed in r²SCAN+rVV10, with PET-MAD proposing the steps. Every other method is a single point on that structure. A barrier is the distance from the Fermi level to the film's band edge, extrapolated to its outermost cations along the straight line of the electrostatic potential at its middle's atoms, whose slope is the field. In a polar (001) fluorite that line is fitted with a tail from each face, which falls to 31% a plane, so its field is the one that the middle would have without the faces' distortions. r²SCAN+rVV10's edges are those of a crystal that repeats the film's middle, on a Γ-centred mesh and without spin–orbit coupling. Each other method's edges are those, moved by its difference from r²SCAN+rVV10 in the bulk. r²SCAN+rVV10, PBEsol, LDA and RPBE, whose gaps are too small, are each self-consistent in the whole stack. The values with HSE06's edges keep r²SCAN+rVV10's potential and Fermi level in the stack. The polarisation is the Berry phase of the crystal that repeats the middle, and the displacement field adds the electrons' response to the film's field, by PBEsol's optical permittivity. A layer's offset is null where it lacks a fifth or more of the bulk's anions. A contact is a pair within 1.2 times the sum of its covalent radii, and isn't a bond where anions lie between two metals.", "known_errors": "These ideal interfaces miss our marks against measured ones, which are rough, oxidised and full of defects. Our 52 barriers with HSE06's edges are a mean of 0.6 eV (28%) off, counting three that we couldn't calculate as wholly wrong, and their changes between electrodes 0.47 eV (94%), with 71% of signs right. In GaN the Fermi level always came out too near the valence band, by up to 1.2 eV. In our own tests, HSE06 in the whole stack differed from its edges alone by a mean of 0.15 eV, and by up to 0.7 (25%). An electrode twice as thick moved two stacks' barriers by up to 0.07 eV (3%), and Quantum ESPRESSO matched VASP's PBEsol barriers to a mean of 0.01 eV (under 1%). The barriers' changes on switching also miss our mark. Eight are a mean of 0.7 eV (130%) from measured ones, which is worse than guessing no change. SrRuO₃'s screening length on BaTiO₃ is 2.1 and 3.4 times two measured ones. An electrode twice as thick moved two stacks' changes by 0.05 eV (14 and 10%). Faces of nearly the same energy can have very different barriers, and the search can miss a lower one. Between HfO₂, Hf₀.₅Zr₀.₅O₂ and ZrO₂ on one electrode, beyond the usual shift between those films, 30% of the barriers differed by over 0.25 eV (14% of their mean), and the worst by 2.5 eV, which can reverse the change on switching. So such a difference may come from the face that was found, and not from the film or electrode.", "numerical_checks": "The relaxation took 4 DFT points, and left a largest force of 0.042 eV/Å. A single point with spin kept some moments, but changed the energy by under 0.005 eV a cell, which is too little to tell whether the stack is magnetic. A finer k-mesh moves PBEsol's barriers by up to 0.070 eV (9.9% of its gap), and the voltage across the film from 1.006 to 0.999 V (by 1%).", "doubts": ["The electrode is strained by up to 6.2%.", "Some of these results are doubtful; see the notes after them."], "the_film's_bulk": {"lattice": "stress-free", "atoms_in_its_cell": 4, "that_cell's_r²SCAN+rVV10_edges_A": [3.227, 3.227, 5.199], "angles_deg": [90.0, 90.0, 120.0], "gaps_eV": {"r²SCAN+rVV10": 1.19, "PBEsol": 0.71, "LDA": 0.76, "RPBE": 0.91, "HSE06": 2.55}, "the_polar_phase's_r²SCAN+rVV10_polarisation_across_the_film_uC_per_cm2": 85.2, "its_PBEsol_optical_permittivity": 4.97}, "the_electrodes": {"crystal": "CsCl-type RuAl", "face": "RuAl(110)", "r²SCAN+rVV10_bulk_a_b_c_A": [2.981, 2.981, 2.981], "principal_strains_to_fit_the_film_percent": [-4.3, -6.2], "atomic_planes": 5, "atoms_in_its_first_plane": {"Al": 4, "Ru": 4}}, "on_switching": {"about": "The downward state is the upward one inverted. Each polarity has its own lowest interfaces, so these include any change in their bonding or registry, which a real electrode may not follow. The effective screening length is ε₀ times the barrier's change over the displacement field's, and is negative where that bonding outweighs the imperfect screening.", "either_electrode": {"electron_barrier_with_the_polarisation_pointing_away_less_towards_it_eV": {"r²SCAN+rVV10": -1.23, "PBEsol": -1.01, "LDA": -1.01, "RPBE": -1.09, "the_methods_agree_in_sign": "yes", "PBEsol_on_a_finer_k-mesh": -1.0}, "r²SCAN+rVV10_effective_screening_length_A": -0.06}}, "polarised_upwards": {"outcome": "It stays polar, with 104% of the bulk's polarisation across its middle.", "between_the_outermost_cation_planes_A": 18.33, "upward_field_in_the_film_MV_per_cm": {"r²SCAN+rVV10": 6.7, "PBEsol": 5.5, "LDA": 5.5, "RPBE": 5.9}, "r²SCAN+rVV10_in_the_middle": {"upward_polarisation_of_its_structure_at_no_field_uC_per_cm2": 88.3, "upward_displacement_field_uC_per_cm2": 91.3, "strain_across_the_film_percent": 0.3}, "r²SCAN+rVV10_cation_planes_from_the_bottom": {"height_A": [0.0, 2.61, 5.22, 7.83, 10.43, 13.04, 15.65, 18.33], "cations'_offset_above_their_layer's_anions_A": [0.67, 0.66, 0.65, 0.65, 0.65, 0.65, 0.65, 0.73], "that_offset_in_the_bulk_A": [0.63, 0.63, 0.63, 0.63, 0.63, 0.63, 0.63, 0.63], "states_at_the_Fermi_level_per_eV_and_cation": [0.03, 0.0038, 0.0019, 0.0013, 0.00085, 0.0017, 0.011, 0.052], "cations'_mean_Bader_charge_e": [1.22, 1.26, 1.26, 1.27, 1.27, 1.26, 1.26, 0.97]}, "r²SCAN+rVV10_interfaces": {"bottom": {"outermost_cations_to_the_electrode's_first_plane_A": 2.79, "that_plane's_buckling_A": 1.18, "outermost_non-metals'_heights_beyond_those_cations_A": {"O": [0.6, 0.65, 0.69, 0.69, 0.69]}, "contacts_from_the_film_to_the_electrode": [{"pair": "O–Al", "per_nm2": 11.1, "shortest_and_mean_A": [1.87, 1.91]}, {"pair": "Zn–Al", "per_nm2": 2.2, "shortest_and_mean_A": [2.72, 2.72]}, {"pair": "Zn–Ru", "per_nm2": 4.4, "shortest_and_mean_A": [3.07, 3.08]}], "Bader_charge_of_the_electrode's_nearer_half_e_per_nm2": 6.03, "outermost_non-metals'_mean_Bader_charges_e": {"O": -1.39}, "search": "PET-MAD relaxed 192 structures, and DFT tried 4. In J/m² over the chosen one they had 0.20, 0.31, 0.00, 0.16 in r²SCAN+rVV10, roughly, and -0.02, -0.01, 0.00, 0.00 on PET-MAD."}, "top": {"outermost_cations_to_the_electrode's_first_plane_A": 2.4, "that_plane's_buckling_A": 0.21, "outermost_non-metals'_heights_beyond_those_cations_A": {"O": [-0.78, -0.76, -0.7, -0.7, -0.69]}, "contacts_from_the_film_to_the_electrode": [{"pair": "Zn–Al", "per_nm2": 11.1, "shortest_and_mean_A": [2.63, 2.74]}, {"pair": "Zn–Ru", "per_nm2": 17.7, "shortest_and_mean_A": [2.7, 2.82]}], "Bader_charge_of_the_electrode's_nearer_half_e_per_nm2": -0.91, "outermost_non-metals'_mean_Bader_charges_e": {"O": -1.24}, "search": "PET-MAD relaxed 192 structures, and DFT tried 4. In J/m² over the chosen one they had 0.00, 0.34, 0.42, 0.03 in r²SCAN+rVV10, roughly, and 0.00, 0.12, 0.19, 0.20 on PET-MAD."}}, "r²SCAN+rVV10_structure": {"formula": "O40Zn40Al20Ru20", "cell_A": [[0.0, 5.59, 0.0], [-8.068, 2.795, 0.0], [-2.789, -1.617, 32.635]], "only_these_atoms_are_printed": "those from 0.7 Å inside the outermost cations' planes to 3.7 Å outside", "atoms_x_y_z_A": "Ru -7.69 8.06 -3.22; Ru -3.54 5.26 -3.20; Ru -7.68 5.42 -3.18; Ru -3.53 2.63 -3.16; Al -5.47 6.72 -2.53; Al -5.77 3.92 -2.52; Al -1.58 1.09 -2.47; Al -1.56 3.91 -2.04; O -6.23 3.78 -0.69; O -2.95 3.68 -0.69; O -5.01 6.58 -0.69; O -0.24 3.68 -0.65; O -1.59 0.94 -0.60; Zn -7.92 2.81 -0.16; Zn -3.32 5.59 -0.16; Zn -6.61 5.62 -0.03; Zn -4.64 2.82 -0.02; Zn -1.60 2.63 0.36; O -1.65 2.77 17.63; O -3.14 5.57 17.63; O -6.42 5.59 17.64; Zn -6.44 3.71 18.20; Zn -1.48 0.91 18.33; Zn -3.31 3.70 18.34; Zn -4.75 6.49 18.39; Zn -0.02 3.70 18.39; Ru -0.32 5.16 20.66; Ru -4.35 2.36 20.67; Ru -0.31 2.29 20.67; Ru -4.36 5.09 20.68; Al -6.38 6.52 20.74; Al -2.29 3.72 20.78; Al -2.38 0.93 20.80; Al -6.36 3.72 20.87"}}, "notes_on_the_results": {"doubts": ["In this stack, the bottom electrode's plane 1, counted from the film, rearranged, with atoms 0.4 Å (rms) from its crystal's sites.", "In this stack, in r²SCAN+rVV10 a band edge at a face is past the Fermi level, so carriers have spilled into the film. "]}, "run_times": ["r²SCAN+rVV10 relaxation of the film's bulk crystal in VASP (4 atoms): 208 s on 32 vCPUs (AMD EPYC).", "r²SCAN+rVV10, PBEsol, LDA, RPBE, TASK band edges of the film's bulk crystal in VASP (4 atoms): 60 s on 32 vCPUs (AMD EPYC).", "HSE06 band edges of the film's bulk crystal in VASP (4 atoms): 144 s on 32 vCPUs (AMD EPYC).", "r²SCAN+rVV10 Berry phases and PBEsol optical permittivity of the film's bulk crystal in VASP (4 atoms): 251 s on 32 vCPUs (AMD EPYC).", "r²SCAN+rVV10 relaxation of an electrode's bulk crystal in VASP (2 atoms): 301 s on 16 vCPUs (AMD EPYC).", "search for an interface's structure with the learned potential PET-MAD, 2 runs (80 atoms): 416 to 451 s each on 32 vCPUs (AMD EPYC).", "first relaxation of a capacitor with the learned potential PET-MAD, 8 runs (100 to 120 atoms): 16 to 24 s each on 8 vCPUs (AMD EPYC).", "r²SCAN+rVV10 relaxation of a capacitor in VASP, with steps from PET-MAD, 8 runs (100 to 120 atoms): 1,731 to 3,196 s each on 32 vCPUs (AMD EPYC, Intel Xeon).", "r²SCAN+rVV10 single point of a capacitor in VASP, with Bader charges by critic2 (120 atoms): 1,075 s on 32 vCPUs (Intel Xeon).", "PBEsol, LDA, RPBE single points of a capacitor in VASP (120 atoms): 1,406 s on 32 vCPUs (Intel Xeon).", "PBEsol single point of a capacitor in VASP (120 atoms): 980 s on 32 vCPUs (AMD EPYC).", "r²SCAN+rVV10 single point of a capacitor with spin in VASP (120 atoms): 2,673 s on 32 vCPUs (AMD EPYC).", "r²SCAN+rVV10 band edges and Berry phase of a crystal that repeats the film's middle in VASP (4 atoms): 74 s on 32 vCPUs (AMD EPYC)."]}